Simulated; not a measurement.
{"formula": "EuB2O4", "space_group": "Pbcn", "property": "refractive index and optical absorption", "method": {"name": "r²SCAN by independent particles, moved to HSE06's gap, without excitons, local fields, phonons or spin–orbit coupling", "program": "dft", "known_error": "We have no test on magnets, and in our tests on 54 other crystals with direct gaps over 1.2 eV, it missed the refractive index measured below the gap by 3% on average."}, "notes": ["The onsets share the error of HSE06's gap. In our tests on three rock-salt chalcogenides of divalent europium, HSE06's gap was 1 to 1.5 eV narrower than the measured one, and we have no test on its other compounds.", "The remaining notes are on the crystal's structure and ground state.", "r²SCAN can make the volume of a compound of divalent Eu 5% too small.", "r²SCAN puts europium's filled 4f states too high, so the real gap may be much wider than r²SCAN's.", "r²SCAN can choose the wrong magnetic order, or give one to a crystal that really has none."], "caution": "Some of these results are doubtful; see the notes after them.", "structure": {"cell": {"a": 12.044, "b": 4.34, "c": 6.533}, "sites": [["Eu", "4c", 0, 0.2373, 0.25], ["B", "8d", 0.1944, 0.3281, 0.6271], ["O", "8d", 0.0911, 0.2329, 0.5949], ["O", "8d", 0.2111, 0.3525, 0.1479]], "relaxed_in": "r²SCAN", "starting_structure": "a measured one from the Crystallography Open Database"}, "values": {"refractive_index_at_long_wavelengths": 1.72, "electronic_permittivity": 2.97, "refractive_index_at_589_nm": 1.77, "refractive_index_at_589_nm_by_polarisation": {"along a": 1.78, "along b": 1.77, "along c": 1.76}, "birefringence_at_long_wavelengths": 0.046, "birefringence_at_589_nm": 0.028, "abbe_number": null, "onset_of_direct_absorption_at_1_per_μm_eV": 3.55, "onset_above_band_gap_eV": 1.07, "onset_of_direct_absorption_at_10_per_μm_eV": 3.63, "direct_absorption_at_589_nm_per_μm": 0, "efficiency_of_an_ideal_solar_cell_0.5_μm_thick_by_direct_absorption_percent": 3.4}, "ground_state": {"method": "r²SCAN", "program": "dft", "energy_above_hull_meV_per_atom": 11, "magnetic_order": "ferromagnetic", "kind_of_order_is_decided_in_this_method": false}, "notes_on_the_results": {"notes": ["Every transition is moved up by 2.14 eV, which makes the least direct gap 2.47 eV, as in HSE06. That is also its band gap.", "The transition across r²SCAN's least direct gap, at Γ, is forbidden or nearly so: its Kane energy 2|p|²/m is under 0.01 eV. No transition at that point up to 3.0 eV higher has a mean Kane energy of 1 eV.", "Direct absorption that is under 1 per μm, but can still matter in a thick piece, begins at the least direct gap of 2.47 eV.", "The polarisations' onsets lie close together: their spread, from where one reaches 1 per μm to where all do, is 0.07 eV.", "Up to 9 eV, the mean ε₂, smoothed, has peaks of 2.3 at 3.8 eV, 1.3 at 4.5 eV, 0.47 at 6.7 eV and 0.35 at 8.2 eV.", "The mean index rises by 0.0474 from 656 to 486 nm, for an Abbe number of 16.3, which doesn't count, since the crystal absorbs at or near those wavelengths.", "Sunlight (AM1.5G) offers 6.5 mA/cm² above the band gap of 2.47 eV, of which a film 500 nm thick on a mirror, with no reflection at its front, absorbs 1.7. With only the radiative loss of a perfect absorber with that gap, a film's efficiency would be 3.4%. That is as uncertain as the absorption near the edge.", "The shift exceeds the gap that it corrects, so the strength of the absorption near the edge is uncertain. Where that absorption is strong, the index is uncertain too, even at long wavelengths. In a magnet one shift for all transitions is crude, and those within an ion's own shell, which colour many such crystals, are missing. r²SCAN misplaces the f levels of Eu, so the transitions from or to them are unreliable.", "The remaining notes are on the crystal's structure and ground state.", "Going by its formulas, the lowest mixture of competing phases holds more trivalent Eu than the crystal does. r²SCAN binds that ion too weakly, and so puts the crystal too low against that mixture.", "The magnetic order is undecided, since the lowest states are too close to rank with confidence.", "The gap depends on the order: in r²SCAN and on the same k-points, another state, with opposed spins and no net moment, has a gap that is 0.09 eV wider."]}, "run_times": {"this_property": ["HSE06 single point with band energies (28 atoms, 30 k-points, bands at 6 k-points, spin-polarised): 73 s on 16 vCPUs (AMD EPYC).", "r²SCAN single point with independent-particle optics, 2 runs (28 atoms, 120 k-points, spin-polarised): 50 s (1 k-point for the optics, 80 empty bands) and 12 min (125 empty bands) on 16 vCPUs (AMD EPYC).", "Together these used 3.7 vCPU-hours."]}}